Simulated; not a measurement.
{"formula": "Sr2Pd3Bi2", "space_group": "C2/m", "property": "electric field gradients and quadrupole couplings", "method": {"name": "r²SCAN+rVV10", "program": "our DFT code", "known_error": "In our tests on 74 crystals, 83 quadrupole couplings of various elements lay typically 10% from the measured ones, and within 25% four times in five, though small ones can be far off."}, "notes": ["The gradients are for atoms at rest. Vzz is the tensor's principal value of largest size. A coupling is the size of eQVzz/h, for the isotope's tabulated quadrupole moment Q (Stone, IAEA, INDC(NDS)-0833, 2021, and for Bi arXiv:2503.19488). A site's number counts its element's sites in the structure's order. The gradients are calculated with harder PAW data than usual, which can change the gradients at elements other than Bi by about a tenth.", "Spin–orbit coupling is left out, which can move the gradients at and beside Bi. In our tests it moved some heavy elements' by next to nothing, and Bi's in Bi₂Se₃ by over half."], "caution": "Some of these results are doubtful; see the notes after them.", "structure": {"cell": {"a": 11.549, "b": 4.516, "c": 7.183, "beta": 113.88}, "sites": [["Sr", "4i", 0.3663, 0, 0.2445], ["Pd", "2a", 0, 0, 0], ["Pd", "4i", 0.1023, 0, 0.4261], ["Bi", "4i", 0.3485, 0, 0.7557]], "relaxed_in": "r²SCAN+rVV10", "starting_structure": "a calculated one from the Alexandria database"}, "values": {"sites": {"Sr": {"Vzz_1e21_V_per_m2": 3.71, "asymmetry": 0.37, "isotope": "87Sr", "quadrupole_coupling_size_MHz": 27.4, "highest_NQR_line_MHz": 4.51}, "Pd1": {"Vzz_1e21_V_per_m2": -6.67, "asymmetry": 0.76, "isotope": "105Pd", "quadrupole_coupling_size_MHz": 106, "highest_NQR_line_MHz": 29.3}, "Pd2": {"Vzz_1e21_V_per_m2": 3.46, "asymmetry": 0.88, "isotope": "105Pd", "quadrupole_coupling_size_MHz": 55.2, "highest_NQR_line_MHz": 14.9}, "Bi": {"Vzz_1e21_V_per_m2": -43.5, "asymmetry": 0.61, "Vzz_axis": "at 57° to its shortest bond (to Pd)", "isotope": "209Bi", "quadrupole_coupling_size_MHz": 444, "highest_NQR_line_MHz": 71.7}}}, "ground_state": {"method": "r²SCAN+rVV10", "program": "our DFT code", "energy_above_hull_meV_per_atom": 95, "magnetic_order": "none"}, "notes_on_the_results": {"notes": ["By Löwdin's projections, Bi's p orbital along the axis of Vzz holds 1.29 electrons, and the two across it 1.10 each on average. These counts move charge from anions to cations, so they compare only between sites with like neighbours, and to about 0.03 electron. In our tests an imbalance of under 0.2 electron followed the gradient poorly.", "The gradient at Pd1 and Pd2 is what is left of large parts that cancel. In our repeats of gradients over 0.3 × 10²¹ V/m² that passed our other checks, our DFT code's and VASP's sizes differed by over a quarter at 3 of 36 sites of Pd and 12 of 55 of Pt.", "At Sr, Pd1 and Pd2, a coarser mesh of k-points may change the gradient by up to a quarter, or by 0.04 × 10²¹ V/m² where it is small.", "Where the asymmetry is near 1, Vzz's sign and axis say little."]}, "run_times": {"this_property": ["Our DFT code, r²SCAN+rVV10 single point with electric field gradients, 2 runs (7 atoms, 800 eV cutoff): 45 s (1,152 k-points) and 93 s (2,400 k-points) on 16 vCPUs (AMD EPYC).", "Our DFT code, r²SCAN+rVV10 single point (7 atoms, 525 k-points): 16 s on 16 vCPUs (AMD EPYC).", "Together these used 41 vCPU-minutes."]}}